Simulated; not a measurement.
{"formula": "Y4Sc5", "space_group": "Fmmm", "property": "a calculation that gave no result", "of": {"calculation": "the spins' linear response", "settings": {"transition": "Néel", "functional": "r2SCAN"}}, "method": {"name": "the spins' linear response, for the crystal as relaxed in r²SCAN", "program": "dft"}, "notes": ["The remaining notes are on the crystal's structure and ground state.", "r²SCAN can give a metal moments that are too large, or that the real one lacks, and can choose the wrong order."], "caution": "The crystal's structure or ground state is in some doubt; see the notes after the results.", "structure": {"cell": {"a": 4.996, "b": 13.997, "c": 14.858}, "sites": [["Y", "16m", 0, 0.1582, 0.162], ["Sc", "4a", 0, 0, 0], ["Sc", "8h", 0, 0.3439, 0], ["Sc", "8i", 0, 0, 0.3371]], "relaxed_in": "r²SCAN", "starting_structure": "a calculated one from the Alexandria database"}, "ground_state": {"method": "r²SCAN", "program": "dft", "energy_above_hull_meV_per_atom": 101, "magnetic_order": "antiferromagnetic", "kind_of_order_is_decided_in_this_method": false}, "notes_on_the_results": {"notes": ["The calculation in r²SCAN gave no ordering temperature. The response couldn't be completed, as happens where a moment dies on the finer mesh or the state is unstable, so there are no values.", "The remaining notes are on the crystal's structure and ground state.", "The crystal's relaxation began in space group I4/mmm with 9 atoms in the primitive cell, and didn't keep that symmetry.", "The magnetic order is undecided, since the lowest states are too close to rank with confidence.", "Against the structure on which the magnetic orders were first compared, the lowest one's relaxation strains the crystal by up to 3.6% and shifts atoms by up to 0.08 Å."]}, "run_times": {"this_calculation": ["r²SCAN single point (9 atoms, 81 k-points, spin-polarised, light settings): 47 s on 4 vCPUs (Intel Xeon).", "r²SCAN single point with exchange couplings, stopped by an error (9 atoms, 375 k-points, spin-polarised): 13 min on 16 vCPUs (Intel Xeon).", "Together these used 3.5 vCPU-hours."]}}